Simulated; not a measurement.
{"material": "amorphous SiO₂/largely crystalline HfO₂ with an oxide layer of 50% La and 50% Pr", "family": "dipole layers between amorphous silica and largely crystalline hafnia", "design": {"dopant": "Pr", "codopant": "La", "share": 50}, "added_cations_1e14_per_cm2": {"La": 3.63, "Pr": 3.63}, "method": "Learned potentials made this structure. NEP89 quenched the two films, and PET-MAD relaxed them, and then, with every mass set to 25 u, melted the middle of the stack at 5000 K, held it at 3200 K for 4.5 ps, cooled it to 1400 K in 9 ps and then to 100 K, and relaxed it. r²SCAN in our DFT code at 500 eV (PAW, Γ point, dipole correction) then relaxed it for up to 12 steps, towards 0.12 eV/Å. Atoms tagged 0 stayed where the potentials put them, and those tagged 2 moved as one body. The undoped stacks' and crystalline oxides' values were calculated beforehand in our DFT code, with the same PAW files. A threshold shift is the vacuum step of a blank, which is the same stack with a layer of HfO₂, less this stack's. The learned potential is poor for open 4f shells, so it melted La in place of Pr, and only the DFT relaxation tells the two apart. There Pr is trivalent, with its 4f electrons held in the core, so their levels are left out of the gap.", "check_against_measurements": "This method missed its check: for six elements, differences between mean shifts were 0.32 V off, where 0.25 was allowed and predicting no change gives 0.44. That supports a large change's direction, and not its size. The other quantities are unchecked. No measured shift was compared for Pr.", "limits": "There is no silicon channel, gate metal or fixed charge, and the layer was put at the interface by hand. The potentials have no explicit long-range electrostatics. PET-MAD's energies favour large dipoles more than r²SCAN's do, so it probably exaggerates differences between layers. The slab's free faces can set its gap. The melt's height is fixed by an assumed volume for each oxide, which the added thickness mostly repeats.", "note": "This is one small glass. Its step scatters from glass to glass by 0.6 to 1.2 V, depending on the layer, so only the mean of many is a prediction. A state's shares are as our DFT code divides it among the atoms, and another division would give other shares.", "caution": "Some of these results are doubtful; see the notes after them.", "zero_of_the_shifts": "The blank only adds HfO₂ to HfO₂, which should shift nothing, yet its vacuum step lies 0.26 ± 0.05 V from that of the stack with no layer, for an unknown cause. So the zero of these shifts is unsure by about that much, and those from the blank were mostly more negative than the measured ones.", "threshold_shift_of_all_cells_V": {"mean": -0.665, "standard_error": 0.074, "cells": 126, "mean_from_the_stack_with_no_layer": -0.4}, "r2SCAN": {"vacuum_step_hafnia_less_silica_eV": -1.401, "slab_gap_eV": 3.901, "highest_filled_state_shares": {"O": 0.95, "Si": 0.03, "Hf": 0.0, "La": 0.02, "Pr": 0.0}, "lowest_empty_state_shares": {"O": 0.57, "Si": 0.02, "Hf": 0.1, "La": 0.13, "Pr": 0.19}, "threshold_shift_V": 0.005, "largest_force_left_eV_per_angstrom": 0.112, "dopants": {"La": {"effective_coordination_number": 5.17, "oxygen_bond_angstrom": 2.396, "share_of_its_oxygens_on_Si": 0.55, "share_of_its_oxygens_on_Hf": 0.5}, "Pr": {"effective_coordination_number": 5.58, "oxygen_bond_angstrom": 2.402, "share_of_its_oxygens_on_Si": 0.62, "share_of_its_oxygens_on_Hf": 0.42}}, "Si_O_Si_bridges": 40, "oxygens_on_one_Si": 16, "O_O_bonds": 0}, "structure_from_the_learned_potentials": {"cell_angstrom": [10.5, 10.5, 30.0], "elements": "O O Si O Si O O O O O Si Si O O O O O O O Si O O Si O O O O O Si O O O O Si O Si O Si O O Si O O O Si O O O Si O Si Si Si Si Si O O O O O O O O O Si Si Si Si O Si O Si O O O Hf O O O O O O O Hf Hf O O O O O Hf Hf O O O O O O Hf Hf O O Hf O Hf O O Hf Hf O Hf Hf O O Hf O Hf O O Hf O O O O O O Hf O Hf O O Hf O O O Hf O Hf Hf O O Hf Hf O O O La O Pr O O O O La Pr O O Pr Pr O La La O O", "tags": "11101100100001111100010011001010101110101001101101000000001100000111111121221212111222211121221111211111122112211222122221212222112211121122211211111111111111111111", "positions_angstrom": [[0.48, 5.592, 12.217], [9.118, 0.213, 19.153], [1.258, 0.705, 9.493], [2.556, 7.418, 8.928], [6.387, 0.915, 13.678], [7.882, 4.21, 12.572], [2.048, 0.667, 8.101], [3.734, 3.728, 6.167], [10.294, 1.354, 9.193], [0.396, 8.59, 7.883], [4.088, 7.032, 8.577], [5.14, 9.681, 7.048], [4.251, 5.845, 7.49], [6.509, 0.208, 12.23], [7.631, 2.031, 13.676], [9.783, 0.143, 14.372], [1.831, 10.364, 15.208], [4.214, 9.614, 11.504], [7.866, 5.01, 7.778], [4.957, 4.532, 6.852], [5.914, 10.472, 8.25], [8.174, 0.012, 9.594], [1.022, 4.642, 8.741], [4.654, 8.32, 7.787], [8.665, 2.124, 11.107], [6.438, 8.807, 10.387], [7.579, 8.41, 8.079], [7.849, 2.363, 8.517], [9.588, 9.242, 17.133], [9.134, 9.117, 6.006], [7.523, 1.551, 17.212], [1.551, 3.405, 7.829], [7.057, 4.292, 10.126], [1.189, 8.236, 9.231], [5.968, 8.277, 12.983], [0.433, 9.614, 14.74], [2.152, 4.83, 9.853], [7.139, 3.821, 8.597], [4.037, 4.342, 11.794], [9.204, 5.132, 5.635], [10.22, 5.948, 10.839], [6.347, 9.361, 5.973], [3.873, 10.435, 6.375], [10.196, 4.628, 9.796], [5.755, 9.342, 11.758], [7.524, 7.031, 5.892], [6.1, 5.812, 11.96], [1.912, 1.471, 10.733], [2.306, 0.413, 6.517], [1.309, 9.642, 10.056], [7.704, 5.474, 6.23], [7.001, 9.549, 9.073], [0.225, 5.644, 6.023], [2.143, 3.384, 6.287], [7.676, 8.526, 6.453], [5.615, 3.677, 8.068], [6.231, 4.824, 5.823], [2.024, 1.841, 5.784], [4.714, 6.495, 9.959], [6.59, 10.422, 14.899], [0.423, 7.21, 5.567], [0.58, 5.734, 7.616], [1.295, 9.807, 5.851], [1.266, 4.502, 5.458], [0.193, 8.676, 6.291], [4.543, 5.82, 11.398], [7.471, 5.211, 11.361], [8.741, 1.505, 9.602], [8.63, 6.266, 11.091], [4.805, 7.498, 13.8], [10.066, 2.899, 13.298], [8.658, 2.758, 12.592], [9.184, 6.941, 22.707], [2.017, 8.052, 18.749], [7.435, 9.694, 24.481], [5.687, 8.405, 24.101], [1.902, 2.488, 19.618], [2.189, 4.421, 22.518], [0.406, 8.083, 20.739], [3.938, 2.011, 24.54], [2.324, 1.965, 13.596], [4.202, 0.587, 16.596], [4.118, 8.424, 20.358], [9.191, 3.162, 24.105], [0.436, 0.577, 23.007], [5.692, 4.413, 22.521], [0.44, 2.011, 24.534], [3.664, 8.453, 14.406], [0.452, 5.29, 20.822], [9.293, 5.702, 18.794], [9.185, 8.406, 24.1], [0.576, 6.732, 19.203], [3.932, 9.695, 24.475], [7.436, 7.254, 24.528], [3.901, 5.595, 20.926], [5.723, 0.662, 18.92], [5.036, 1.764, 13.89], [10.371, 0.17, 17.155], [7.436, 5.822, 23.001], [7.669, 1.601, 19.228], [7.2, 3.339, 20.059], [2.248, 6.7, 16.128], [6.189, 10.455, 16.817], [9.57, 2.726, 19.279], [2.314, 9.306, 20.365], [3.934, 7.256, 24.527], [3.936, 4.451, 24.473], [2.409, 4.262, 20.415], [9.223, 9.275, 20.477], [0.432, 9.696, 24.472], [3.935, 5.824, 23.001], [5.619, 9.654, 20.44], [7.446, 5.703, 20.875], [7.44, 2.009, 24.542], [3.937, 0.577, 23.013], [0.438, 4.452, 24.469], [3.779, 1.624, 18.885], [5.69, 9.664, 22.523], [2.187, 6.944, 22.703], [5.691, 3.159, 24.108], [2.189, 1.691, 22.719], [0.528, 0.223, 20.737], [5.686, 6.938, 22.711], [3.897, 0.424, 20.842], [2.184, 9.667, 22.517], [9.189, 4.416, 22.518], [2.189, 3.163, 24.103], [5.69, 1.688, 22.726], [0.476, 1.229, 18.896], [7.348, 8.489, 20.05], [9.187, 1.692, 22.721], [7.438, 0.574, 23.014], [2.008, 5.301, 18.782], [3.841, 6.77, 12.552], [5.652, 5.535, 18.519], [2.185, 8.408, 24.097], [1.137, 2.339, 16.565], [5.658, 4.724, 20.335], [0.436, 5.826, 22.996], [7.441, 4.45, 24.476], [9.18, 9.667, 22.521], [9.01, 4.459, 20.306], [2.83, 2.007, 15.588], [0.437, 7.256, 24.523], [3.708, 2.91, 17.384], [2.329, 0.126, 18.696], [7.234, 7.2, 18.14], [5.44, 8.704, 17.507], [2.496, 10.388, 12.61], [5.262, 6.298, 14.787], [4.28, 3.237, 20.043], [0.878, 8.717, 13.454], [10.417, 8.515, 15.885], [1.752, 6.695, 14.012], [5.307, 4.041, 13.791], [9.733, 8.262, 18.448], [3.402, 3.973, 15.01], [9.577, 1.938, 15.601], [3.05, 8.93, 16.802], [7.392, 0.426, 20.947], [3.684, 5.2, 17.064], [1.716, 3.486, 11.847], [7.991, 9.234, 16.913], [0.293, 7.295, 10.179]]}, "structure_after_r2SCAN": {"cell_angstrom": [10.5, 10.5, 30.0], "elements": "O O Si O Si O O O O O Si Si O O O O O O O Si O O Si O O O O O Si O O O O Si O Si O Si O O Si O O O Si O O O Si O Si Si Si Si Si O O O O O O O O O Si Si Si Si O Si O Si O O O Hf O O O O O O O Hf Hf O O O O O Hf Hf O O O O O O Hf Hf O O Hf O Hf O O Hf Hf O Hf Hf O O Hf O Hf O O Hf O O O O O O Hf O Hf O O Hf O O O Hf O Hf Hf O O Hf Hf O O O La O Pr O O O O La Pr O O Pr Pr O La La O O", "tags": "11101100100001111100010011001010101110101001101101000000001100000111111121221212111222211121221111211111122112211222122221212222112211121122211211111111111111111111", "positions_angstrom": [[0.489, 5.594, 12.195], [9.171, 0.4, 18.982], [1.246, 0.7, 9.485], [2.556, 7.418, 8.928], [6.378, 0.96, 13.613], [7.816, 4.172, 12.574], [2.048, 0.667, 8.101], [3.734, 3.728, 6.167], [10.29, 1.343, 9.161], [0.396, 8.59, 7.883], [4.088, 7.032, 8.577], [5.14, 9.681, 7.048], [4.251, 5.845, 7.49], [6.417, 0.268, 12.153], [7.702, 1.966, 13.656], [9.744, 0.195, 14.218], [1.787, 10.412, 15.095], [4.179, 9.565, 11.418], [7.866, 5.01, 7.778], [4.957, 4.532, 6.852], [5.914, 10.472, 8.25], [8.175, 0.011, 9.591], [1.022, 4.642, 8.741], [4.654, 8.32, 7.787], [8.694, 2.132, 11.092], [6.451, 8.799, 10.379], [7.579, 8.41, 8.079], [7.849, 2.363, 8.517], [9.564, 9.325, 16.97], [9.134, 9.117, 6.006], [7.559, 1.68, 17.004], [1.551, 3.405, 7.829], [7.05, 4.302, 10.121], [1.189, 8.236, 9.231], [5.952, 8.299, 12.94], [0.391, 9.677, 14.602], [2.156, 4.86, 9.84], [7.139, 3.821, 8.597], [4.077, 4.339, 11.715], [9.204, 5.132, 5.635], [10.215, 5.942, 10.822], [6.347, 9.361, 5.973], [3.873, 10.435, 6.375], [10.198, 4.617, 9.79], [5.72, 9.358, 11.71], [7.524, 7.031, 5.892], [6.101, 5.838, 11.962], [1.89, 1.478, 10.727], [2.306, 0.413, 6.517], [1.303, 9.642, 10.057], [7.704, 5.474, 6.23], [7.001, 9.549, 9.073], [0.225, 5.644, 6.023], [2.143, 3.384, 6.287], [7.676, 8.526, 6.453], [5.615, 3.677, 8.068], [6.231, 4.824, 5.823], [2.024, 1.841, 5.784], [4.745, 6.525, 9.949], [6.486, 10.396, 14.785], [0.423, 7.21, 5.567], [0.58, 5.734, 7.616], [1.295, 9.807, 5.851], [1.266, 4.502, 5.458], [0.193, 8.676, 6.291], [4.553, 5.835, 11.368], [7.46, 5.202, 11.366], [8.743, 1.5, 9.591], [8.634, 6.243, 11.122], [4.775, 7.551, 13.756], [10.064, 2.975, 13.285], [8.664, 2.755, 12.575], [9.219, 7.137, 22.52], [2.08, 8.191, 18.613], [7.469, 9.889, 24.293], [5.722, 8.6, 23.914], [1.944, 2.635, 19.465], [2.223, 4.617, 22.33], [0.461, 8.239, 20.578], [3.973, 2.207, 24.352], [2.377, 1.994, 13.54], [4.204, 0.712, 16.45], [4.14, 8.615, 20.288], [9.225, 3.358, 23.918], [0.47, 0.773, 22.819], [5.727, 4.608, 22.333], [0.475, 2.207, 24.347], [3.639, 8.541, 14.31], [0.482, 5.47, 20.642], [9.329, 5.844, 18.592], [9.22, 8.601, 23.912], [0.63, 6.881, 19.028], [3.966, 9.891, 24.288], [7.47, 7.449, 24.34], [3.94, 5.762, 20.741], [5.764, 0.857, 18.746], [5.104, 1.906, 13.871], [10.352, 0.237, 16.968], [7.471, 6.018, 22.813], [7.714, 1.772, 19.046], [7.247, 3.513, 19.876], [2.227, 6.852, 16.067], [6.185, 10.563, 16.707], [9.602, 2.902, 19.075], [2.335, 9.478, 20.204], [3.968, 7.451, 24.339], [3.971, 4.646, 24.285], [2.452, 4.415, 20.244], [9.314, 9.466, 20.304], [0.466, 9.892, 24.284], [3.969, 6.02, 22.813], [5.656, 9.825, 20.248], [7.478, 5.891, 20.662], [7.475, 2.205, 24.354], [3.971, 0.773, 22.826], [0.472, 4.648, 24.281], [3.806, 1.776, 18.746], [5.725, 9.859, 22.335], [2.222, 7.139, 22.516], [5.725, 3.355, 23.92], [2.224, 1.887, 22.531], [0.566, 0.392, 20.562], [5.72, 7.133, 22.523], [3.936, 0.622, 20.656], [2.218, 9.863, 22.33], [9.223, 4.612, 22.33], [2.224, 3.359, 23.916], [5.724, 1.884, 22.538], [0.529, 1.421, 18.641], [7.407, 8.697, 19.947], [9.222, 1.887, 22.534], [7.472, 0.77, 22.826], [2.036, 5.432, 18.614], [3.832, 6.737, 12.55], [5.698, 5.664, 18.342], [2.22, 8.603, 23.909], [1.156, 2.359, 16.603], [5.693, 4.866, 20.165], [0.47, 6.022, 22.808], [7.475, 4.645, 24.288], [9.215, 9.862, 22.333], [9.05, 4.621, 20.112], [2.838, 2.116, 15.512], [0.471, 7.452, 24.335], [3.781, 3.053, 17.22], [2.356, 0.268, 18.514], [7.272, 7.325, 18.105], [5.411, 8.88, 17.528], [2.487, 10.401, 12.551], [5.226, 6.397, 14.805], [4.314, 3.402, 19.875], [0.865, 8.793, 13.312], [10.351, 8.56, 15.723], [1.677, 6.762, 13.966], [5.259, 4.158, 13.729], [9.761, 8.407, 18.314], [3.27, 4.115, 14.873], [9.564, 1.974, 15.5], [3.061, 9.075, 16.678], [7.396, 0.653, 20.764], [3.727, 5.359, 16.91], [1.754, 3.509, 11.841], [7.964, 9.327, 16.8], [0.277, 7.286, 10.154]]}, "notes_on_the_results": {"known_limit": "Where our DFT code holds a lanthanide's 4f shell in the core, it uses pslibrary's PAW files with an added f projector. That projector was set by agreement with VASP, so a repeat in VASP isn't wholly independent. "}, "run_times": ["melt and quench of 2 cells with the learned potential PET-MAD, 64 runs (164 atoms): 2,612 to 6,873 s each on 4 vCPUs (AMD EPYC, Intel Xeon).", "r²SCAN relaxation in our DFT code, 126 runs (164 atoms): 172 to 1,145 s each on 16 vCPUs (AMD EPYC, Intel Xeon).", "HSE06 single point in our DFT code, 4 runs (164 atoms): 485 to 807 s each on 16 vCPUs (AMD EPYC, Intel Xeon)."]}